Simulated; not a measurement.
{"formula": "SrPtF6", "space_group": "R-3", "property": "Bader charges", "method": {"name": "r²SCAN, with Bader's analysis of the density", "program": "our DFT code", "known_error": "In our tests on over 100 crystals, our DFT code's and VASP's mean charges of an element differed by 0.01 e in the median, and by about 0.3 e at most, in perchlorates, where our DFT code's match a calculation with all the electrons."}, "notes": ["A Bader charge is not an oxidation state: in a salt it's usually smaller, and in an alloy it also counts how the atoms share the space.", "Our own script averages the atoms' charges, and gives any maximum of the density on a bond between two like atoms of a non-metal or metalloid to those atoms.", "The values leave out spin–orbit coupling.", "The remaining notes are on the crystal's structure and ground state.", "In our tests on compounds of Rh, Ir, Pd, Pt or Au with oxygen or a halogen, the gap in r²SCAN was typically 30 to 50% narrower than HSE06's, which may itself be too wide.", "With spin–orbit coupling a gap in r²SCAN is usually too narrow, so it needn't be nearer the real one than the gap without."], "caution": "The crystal's structure or ground state is in some doubt; see the notes after the results.", "values": {"mean_charges_e": {"Sr": 1.77, "Pt": 2.05, "F": -0.64}, "mean_basin_volumes_Å3": {"Sr": 17.8, "Pt": 12.2, "F": 15.8}}, "structure": {"cell": {"a": 5.315, "c": 15.408}, "sites": [["Sr", "3a", 0, 0, 0], ["Pt", "3b", 0, 0, 0.5], ["F", "18f", 0.0262, 0.306, 0.4251]], "relaxed_in": "r²SCAN", "starting_structure": "a calculated one, made by putting other elements into a structure from the Materials Project or the Crystallography Open Database and relaxing it with the learned potential PET-OMat"}, "ground_state": {"method": "r²SCAN", "program": "our DFT code", "energy_above_hull_meV_per_atom": 36, "magnetic_order": "none"}, "notes_on_the_results": {"notes": ["The remaining notes are on the crystal's structure and ground state.", "The crystal lies 36 meV per atom above another structure of this formula, one from our own calculations in space group R-3 too but with its atoms arranged differently."]}, "run_times": {"this_property": ["Our DFT code, r²SCAN single point with Bader charges (8 atoms, 7×7×7 k-mesh): 12 s on 4 vCPUs (AMD EPYC)."]}}